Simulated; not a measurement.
{"step": "CH3CNCH3* → CH3CNCH2* + H*", "face": "θ-CuAl₂(101)", "about": "Part of a network of reactions for the thermal atomic layer deposition of CuAl2 on itself. The slab was cut from the crystal at rev-vdW-DF2's lattice (a = 6.044, c = 4.870 Å), and is 6.3 Å thick, with its lowest 42% of atoms held and Al and Cu outermost. In rev-vdW-DF2 its surface energy is 20% above that of the lowest face that was tried, (001), at chemical potentials midway between those of the film's equilibria with its two neighbouring solids. In rev-vdW-DF2's tests of this slab with Cl, CO and an adatom, a finer k-mesh than the energies' moved an energy of adsorption by up to 0.03 eV (2.5%), a wider cell (where the site was the same) by 0.01 eV (1.1%), and more held layers by 0.11 eV (10.4%), where the percentages are of those energies' mean size. By rev-vdW-DF2's static energies this ending would take up more Al even at the film's Al-poor limit, so a lone fragment here binds to a face that would probably be partly covered. The film is taken to be this form of the crystal, though it may grow in another, or be amorphous.", "method": "Plane-wave PAW DFT in our DFT code. rev-vdW-DF2 made the structures and vibrations, from starts that learned potentials proposed, and r²SCAN+rVV10, optB88-vdW and RPBE are single points on those structures. optB88-vdW is close kin to rev-vdW-DF2, so their agreement shows little, and RPBE has no dispersion, so it binds large fragments too weakly. A star marks what is adsorbed. Each fragment is alone in its cell on a clean face, where a film that grows is crowded and rough. Energies are electronic, with no zero-point energy unless they say so. The slab is Al48Cu24, with its lowest 30 atoms held, in a cell of 1.41 nm² by 22.5 Å, with a dipole correction. Its k-mesh is 2×2 shifted for structures and 3×3 shifted for energies, which are extrapolated from a Gaussian smearing of 0.2 eV. Each energy had a search for lower electronic states. rev-vdW-DF2's also tested for a magnet, and the other methods have spin only where it found one. Wavenumbers are with the slab held still, so by the reduced mass the stretch of a bond to one of its atoms is too low, by up to about half where that atom is much the lighter. Reactants and products are each at their lowest found, and apart, from runs that aren't among those timed here. Atoms count as bonded within 1.22 times the sum of their covalent radii plus 0.1 Å, and hollows of different stacking aren't told apart.", "search": "The learned potential PET-MAD began 18 scans and 40 guesses with the bonds half made, and refined the lowest, which it also tried at 24 other places. Another learned potential climbed from 32 copies of the lowest tops. DFT tried 3 of the lowest paths, and a lower one may exist. Moves between sites and conformers are taken to be faster than the step. One calculator jumped between all these structures, which is the likely cause of any warning on its trajectory's energy.", "known_errors": ["Against 15 barriers of small molecules on Ru, Rh, Ir and NiAl, derived from measurements (three are those of functionals that match molecular beams, one of them RPBE), the mean absolute error was 0.41 eV (46% of the mean size) in rev-vdW-DF2, 0.50 (55%) in r²SCAN+rVV10, 0.35 (39%) in optB88-vdW and 0.16 (18%) in RPBE. On average rev-vdW-DF2 put the 7 from the gas 0.56 eV (77%) too low, the 5 splittings on the surface 0.29 eV (31%) too low and the 3 recombinations 0.28 eV (22%) too high. In rev-vdW-DF2, 29 differences between them of over 0.2 eV (0.87 on average) were 58% off, and 86% had the right sign. So rev-vdW-DF2 missed our pass mark (0.2 eV and 25%, with differences under 50% off and 85% right in sign). RPBE met it. Trends between faces are barely tested. No measured case had a halogen, a precursor or a large ligand, or was on Mo or a silicide.", "A random 162 steps were searched again on PET-MAD alone, about three times as hard and from another seed. In rev-vdW-DF2 its top was over 0.1 eV lower (about 14% of a typical barrier) in 24, and that much higher in 11. Only 10 of the lower ones were converged saddles that lead to the products, and those were at most 0.5 eV lower.", "As a test of the program alone, VASP made r²SCAN+rVV10 single points on the same structures for 1099 steps of smaller fragments without spin. Its barriers differed from our DFT code's by a mean 0.004 eV (0.6% of their mean size), and by at most 0.03."], "outcome": "The top is a saddle that was converged on DFT's forces, with a negative curvature along its mode. DFT relaxations from its two sides gave the structures before and after it. Those could stop at 0.05 eV/Å, so either may be a shelf and no true minimum.", "top_above_the_reactants_eV": {"rev-vdW-DF2": 1.05, "r²SCAN+rVV10": 1.13, "optB88-vdW": 1.06, "RPBE": 1.19, "range": "0.14 eV, 13% of their mean size (0.08 eV without RPBE)"}, "reaction_energy_eV": {"rev-vdW-DF2": 0.44, "r²SCAN+rVV10": 0.28, "optB88-vdW": 0.47, "RPBE": 0.62, "range": "0.34 eV, 75% of their mean size (0.19 eV without RPBE)", "signs": "agree"}, "rates": {"about": "By transition-state theory, at kT/h over the highest in free energy of the top and the two sides, with no tunnelling, diffusion or count of equivalent paths. Where two fragments meet, a constant is per site, and is to be multiplied by both coverages. The adsorbate's atoms vibrate harmonically on a rigid slab, with imaginary modes and those under 50 cm⁻¹ raised to that, which understates the entropy of what is loosely bound.", "°C": [200, 300, 400], "forward": {"rev-vdW-DF2_zero_point_change_to_the_top_eV": -0.17, "rev-vdW-DF2_prefactor_over_the_top_at_300_°C_per_s": "1.1e+12", "log10_rate_constant_per_s": {"rev-vdW-DF2": [2.7, 4.4, 5.5], "r²SCAN+rVV10": [1.8, 3.6, 4.9], "optB88-vdW": [2.6, 4.3, 5.4], "RPBE": [1.1, 3.0, 4.4], "range": [1.6, 1.4, 1.1], "range_without_RPBE": [0.9, 0.8, 0.6]}}, "backward": {"rev-vdW-DF2_zero_point_change_to_the_top_eV": -0.03, "rev-vdW-DF2_prefactor_over_the_top_at_300_°C_per_s": "6.6e+12", "log10_rate_constant_per_s": {"rev-vdW-DF2": [6.6, 7.7, 8.5], "r²SCAN+rVV10": [4.0, 5.5, 6.7], "optB88-vdW": [6.8, 7.9, 8.7], "RPBE": [6.9, 8.0, 8.7], "range": [2.9, 2.5, 2.0], "range_without_RPBE": [2.8, 2.4, 2.0]}}}, "in_rev-vdW-DF2": {"apart": {"CH3CNCH3*": "C to 1 Al and 1 Cu; N to 1 Al", "CH3CNCH2*": "C to 1 Al; N to 1 Al and 1 Cu; C to 1 Al and 1 Cu", "H*": "H to 1 Al and 1 Cu"}, "along_the_path": {"before": {"eV_against_the_top_on_the_structures_mesh": -1.02, "parting_C7–H8_Å": 1.1, "bonded": "C to 1 Al and 1 Cu; N to 1 Al"}, "top": {"eV_against_the_top_on_the_structures_mesh": 0.0, "parting_C7–H8_Å": 1.79, "bonded": "C to 1 Al and 1 Cu; N to 1 Al; H to 1 Al"}, "after": {"eV_against_the_top_on_the_structures_mesh": -0.46, "parting_C7–H8_Å": 4.88, "bonded": "C to 1 Al and 1 Cu; N to 1 Al; H to 1 Al and 1 Cu"}}, "at_the_top": {"bonds_to_the_slab_Å": {"C5–Al(s)": [2.03], "C5–Cu(s)": [2.11], "N6–Al(s)": [1.98], "H8–Al(s)": [1.72]}, "own_bonds_Å": {"C1–C5": 1.51, "C5–N6": 1.39, "N6–C7": 1.34}, "bader_charge_e": -1.66, "bader_charges_e": {"C1": 0.02, "C5": -0.33, "N6": -1.41, "C7": 0.45}, "work_function_eV": {"clean": 4.6, "with_it": 4.26}, "d_band_centre_of_the_bonded_atoms_when_clean_eV": -3.3, "largest_move_of_a_slab_atom_Å": 0.3, "wavenumbers_cm-1": "630i 119 148 197 244 259 287 354 365 501 538 644 812 844 904 966 1068 1109 1168 1227 1340 1362 1416 1430 1468 2890 2944 3006 3029 3130", "structure_Å": "C1 0.00 0.00 2.53; H2 0.23 0.65 3.39; H3 0.33 -1.02 2.79; H4 -1.09 -0.02 2.41; C5 0.67 0.51 1.28; N6 2.05 0.62 1.28; C7 2.83 0.00 2.18; H8 2.87 -1.63 1.43; H9 2.42 -0.36 3.13; H10 3.91 0.17 2.12; Cu(s) 0.68 -0.73 -0.43; Al(s) -0.36 1.66 -0.04; Al(s) 2.85 1.08 -0.47; Al(s) 2.50 -2.43 -0.05"}}, "run_times": ["a search for a fragment's poses with the learned potential PET-MAD (82 atoms): 478 s on 16 vCPUs (Intel Xeon).", "a search for a step's saddles with the learned potential PET-MAD (82 atoms): 658 s on 16 vCPUs (Intel Xeon).", "rev-vdW-DF2 search for a saddle and its ends in our DFT code, with the learned potential PET-MAD choosing the steps (82 atoms): 503 s on 16 vCPUs (AMD EPYC).", "rev-vdW-DF2 relaxation of a slab in our DFT code (72 atoms): 53 s on 16 vCPUs (Intel Xeon).", "rev-vdW-DF2 single point on a slab in our DFT code, with a search for lower electronic states, 3 runs (72 to 82 atoms): 18 to 276 s each on 16 vCPUs (AMD EPYC, Intel Xeon).", "r²SCAN+rVV10 single point on a slab in our DFT code, with a search for lower electronic states, 2 runs (72 to 82 atoms): 152 to 153 s each on 16 vCPUs (AMD EPYC, Intel Xeon).", "optB88-vdW single point on a slab in our DFT code, with a search for lower electronic states, 2 runs (72 to 82 atoms): 28 to 42 s each on 16 vCPUs (AMD EPYC).", "RPBE single point on a slab in our DFT code, with a search for lower electronic states, 2 runs (72 to 82 atoms): 21 to 35 s each on 16 vCPUs (AMD EPYC).", "searches for saddles and their ends with a learned potential, and not DFT (82 atoms): 8 s on one shared H100.", "rev-vdW-DF2 force constants of an adsorbate by finite differences in our DFT code, 2 runs (82 atoms): 506 to 528 s each on 16 vCPUs (Intel Xeon)."]}